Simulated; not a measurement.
{"formula": "YInI4", "space_group": "C2/m", "property": "one free layer's structure and bands, and the energy to peel it off the crystal", "method": {"name": "r²SCAN+rVV10, with HSE06 for the gap that is marked so", "program": "dft", "known_error": "In our tests its exfoliation energies lay within the wide scatter of measurements for three crystals and 35% under the one measurement for a fourth, the gaps of 11 monolayers were on average a fifth narrower than tunnelling spectra give on a substrate (which itself narrows them), and the ionisation energies of three dichalcogenides were within 0.15 eV of the usual values on a substrate, so that with the narrow gaps their affinities came out 0.4 to 0.6 eV too large, while wide-gap BN's ionisation energy was 1.5 eV too small. Those tests were all without HSE06."}, "notes": ["X lies along the layer's a, and Y along its b.", "The layer's other figures leave out spin–orbit coupling.", "The shortest contact between the crystal's layers is I–I.", "The layer was relaxed with about 14 Å of vacuum between its images, keeping its symmetry, and wasn't tested for distortions or unstable vibrations. Its cell is converged to about 0.3% by its stress, with any steps made between relaxations in fixed cells.", "The space group and the ground state are the bulk crystal's, as are the sizes of the errors in the later notes, though their warnings about the method hold for the layer too.", "The remaining notes are on the crystal's structure and ground state.", "The gap of a halide in r²SCAN+rVV10 is typically 25 to 35% too narrow, by our tests."], "caution": "Some of these results are doubtful; see the notes after them.", "structure": {"free_layer": {"layer_group_in_its_standard_setting": "p2/m11", "cell": {"a": 4.418, "b": 8.499, "gamma": 90.0}, "columns": ["element", "x", "y", "height_Å"], "atoms": [["Y", 0.0, 0.0, 0.0], ["In", 0.5, 0.5, 0.0], ["I", 0.0, 0.2798, -1.786], ["I", 0.5, 0.8528, -1.736], ["I", 0.5, 0.1472, 1.736], ["I", 0.0, 0.7202, 1.786]], "relaxed_in": "r²SCAN+rVV10"}, "bulk_crystal": {"cell": {"a": 13.923, "b": 4.41, "c": 8.517, "beta": 103.29}, "sites": [["Y", "2a", 0, 0, 0], ["In", "2d", 0, 0.5, 0.5], ["I", "4i", 0.1336, 0, 0.3287], ["I", "4i", 0.3743, 0, 0.1029]], "relaxed_in": "r²SCAN+rVV10", "starting_structure": "a calculated one from the Alexandria database"}}, "values": {"exfoliation_energy_meV_per_Å2": 10.8, "exfoliation_energy_meV_per_atom": 67, "layer_band_gap_eV": 1.58, "layer_gap_is_direct": null, "layer_least_direct_gap_eV": 1.59, "layer_least_direct_gap_at": "Y", "layer_band_gap_hse06_eV": 2.05, "layer_band_gap_with_spin_orbit_eV": 1.51, "layer_ionisation_energy_eV": 5.44, "layer_electron_affinity_eV": 3.86, "layer_magnetic_order": "none", "layer_thickness_between_outermost_nuclei_Å": 3.57, "layer_strain_when_freed_percent": {"least": -0.2, "greatest": 0.2}, "layer_spacing_in_the_crystal_Å": 6.78, "shortest_contact_between_layers_Å": 4.14}, "ground_state": {"method": "r²SCAN+rVV10", "program": "dft", "energy_above_hull_meV_per_atom": 45, "magnetic_order": "none"}, "notes_on_the_results": {"notes": ["The layer's gap comes out indirect, with its valence top at Y and its conduction bottom at Γ, but by under 0.1 eV, too little for the method to settle.", "In HSE06, by the DFT code, at the same positions and without spin–orbit coupling, the layer's gap is 2.05 eV, direct or nearly so. The crystal's gap in HSE06 is 1.86 eV.", "In the DFT code's r²SCAN+rVV10, the layer's gap is 1.51 eV with spin–orbit coupling and 1.58 eV without."]}, "run_times": {"this_property": ["r²SCAN+rVV10 single point, 12 runs (6 atoms): from 9 s (60 k-points) to 27 s (15 k-points, cell with vacuum) on 4 vCPUs (Intel Xeon), summing to 3.6 min.", "r²SCAN+rVV10 relaxation in a fixed cell, 4 runs (6 atoms, 15 k-points, cell with vacuum): from 32 s to 38 s (both of those: 4 steps) on 4 vCPUs (Intel Xeon), summing to 2.3 min.", "r²SCAN+rVV10 single point with band energies, 2 runs (6 atoms, 15 k-points, bands at 53 k-points, cell with vacuum): 15 to 20 s each on 16 vCPUs (Intel Xeon).", "r²SCAN+rVV10 single point with band energies, 2 runs (6 atoms, 15 k-points, bands at 31 k-points, cell with vacuum): 25 to 63 s each on 4 vCPUs (Intel Xeon).", "HSE06 single point with band energies (6 atoms, 18 k-points, bands at 4 k-points): 45 s on 32 vCPUs (Intel Xeon).", "HSE06 single point with band energies (6 atoms, 72 k-points, bands at 4 k-points): 25 s on 16 vCPUs (Intel Xeon).", "r²SCAN+rVV10+SOC single point with band energies (6 atoms, 15 k-points, bands at 13 k-points, cell with vacuum): 19 s on 16 vCPUs (Intel Xeon).", "Together these used 75 vCPU-minutes."]}}